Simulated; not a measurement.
{"formula": "Bi12GeO20", "space_group": "I23", "property": "point defect", "of": {"defect": "O vacancy", "site": ["O", "8c", 0.1004, 0.1004, 0.1004]}, "method": {"name": "HSE06 supercell at one k-point, with the atoms held where r²SCAN left them after a search in PBEsol, and corrected for its size", "program": "VASP 6.6.1, with our DFT code for the band gap and the permittivities, and pydefect 0.10.1 for the correction", "known_error": "Seven anion vacancies' levels were 0.5 eV from measured ones on average."}, "notes": ["In such a compound of Bi, HSE06's gap may be too wide as well as too narrow, and the levels' depths err with it.", "The remaining notes are on the crystal's structure and ground state.", "With spin–orbit coupling a gap in r²SCAN is usually too narrow, so it needn't be nearer the real one than the gap without."], "caution": "Some of these results are doubtful; see the notes after them.", "structure": {"cell": {"a": 10.191}, "sites": [["Bi", "24f", 0.0165, 0.1762, 0.6813], ["Ge", "2a", 0, 0, 0], ["O", "8c", 0.1004, 0.1004, 0.1004], ["O", "8c", 0.3049, 0.3049, 0.3049], ["O", "24f", 0.0127, 0.3663, 0.2514]], "relaxed_in": "r²SCAN", "starting_structure": "a measured one from the Crystallography Open Database"}, "values": {"host_band_gap_eV": 3.62, "stable_charges": [2, 0], "further_charges_may_be_stable": true, "transition_levels": [{"charges": "+2/0", "above_valence_band_eV": 2.49, "below_conduction_band_eV": 1.14}]}, "ground_state": {"method": "r²SCAN", "program": "our DFT code", "energy_above_hull_meV_per_atom": 0, "magnetic_order": "none"}, "notes_on_the_results": {"notes": ["Charges from +2 to 0 were calculated, in a supercell of 66 atoms whose images lie 10.2 Å apart. There, at one mean-value k-point, away from Γ, VASP relaxed seven defect structures with PBEsol, and then, with r²SCAN, the best at each charge that the defect held. A relaxation stops, often at its first step in the second functional, once it is predicted to gain under 4 meV more in the first or 8 meV in the second, and that gain is counted. One that runs out of steps may have up to 50 meV left. The size correction (after Kumagai and Oba) uses a static permittivity of 37. Of three sites it is on the one that is lowest at a charge of +2, by 0.04 and 0.25 eV in PBEsol. Its other charges were started only there, and on another site its levels may differ.", "VASP then ran HSE06 on four of the defect's structures and on the perfect cell, with the atoms held. Those are the states that were stable in r²SCAN or might become so, and the hybrid hasn't tested any other charge. The valence-band top is the perfect cell's highest level, moved by r²SCAN's step from its k-point to the true top, and the gap of 3.6 eV is HSE06's by our DFT code. These values leave out spin–orbit coupling, which narrows the ground state's gap by 0.32 eV.", "As the Fermi level rises through the gap, the defect's charge goes from +2 to 0. (+2/0) lies 2.49 eV above the valence-band top and 1.14 eV below the conduction-band bottom. It takes more than one electron at once (negative U), and there the charge +1 lies 0.65 eV higher. No negative state was found to be stable in the gap.", "Counting from the valence-band top, the study from r²SCAN's energies, in the same gap, has (+2/0) at 2.35 eV.", "At a charge of +2, its nearest Ge (at first 1.77 Å away) moves about 0.75 Å outwards. At a charge of 0, its nearest Ge (at first 1.77 Å away) moves about 0.25 Å inwards.", "No run was made at a negative charge, since the search stops where PBEsol shows no level of the defect's own for more electrons, so such a state isn't ruled out.", "The remaining notes are on the crystal's structure and ground state.", "The ground state's band edges weren't searched for again with spin–orbit coupling, so its gap with that may be too wide.", "Without spin–orbit coupling, a wide gap in r²SCAN of an oxide of Bi is typically within about 10% of the measured edge of absorption."]}, "run_times": {"this_property": ["Our DFT code, r²SCAN single point (33 atoms, 5×5×5 k-mesh): 55 s on 4 vCPUs (Intel Xeon 6975P-C).", "Our DFT code, HSE06 single point with band energies (33 atoms, 3×3×3 k-mesh, bands at 2 k-points): 2.7 min on 16 vCPUs (Intel Xeon).", "Our DFT code, r²SCAN single point with band energies (33 atoms, 32 k-points, bands at 4 k-points): 27 s on 4 vCPUs (AMD EPYC).", "Our DFT code, r²SCAN DFPT Γ-point phonons, permittivity and Born charges with their ground state (33 atoms, 3×3×3 k-mesh, further k-points of its own for the field's response): 2.0 min on 16 vCPUs (AMD EPYC).", "pydefect, finite-size charge corrections, 17 runs: 2 to 5 s each on 4 vCPUs (AMD EPYC), summing to 48 s.", "Its runs, timed or not, include those on the perfect crystal, and the semilocal search for the defect's structures."]}}